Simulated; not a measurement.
{"formula": "Sb2Te", "space_group": "Cmcm", "property": "electric field gradients and quadrupole couplings", "method": {"name": "r²SCAN+rVV10", "program": "dft", "known_error": "In our tests on 74 crystals, 83 quadrupole couplings of various elements lay typically 10% from the measured ones, and within 25% four times in five, though small ones can be far off."}, "notes": ["The gradients are for atoms at rest. Vzz is the tensor's principal value of largest size. A coupling is the size of eQVzz/h, for the isotope's tabulated quadrupole moment Q (Stone, IAEA, INDC(NDS)-0833, 2021). A site's number counts its element's sites in the structure's order.", "Spin–orbit coupling is left out, which can move the gradients at and beside Sb and Te. In our tests it moved some heavy elements' by next to nothing, and Bi's in Bi₂Se₃ by over half."], "caution": "Some of these results are doubtful; see the notes after them.", "structure": {"cell": {"a": 4.396, "b": 13.398, "c": 6.166}, "sites": [["Sb", "4c", 0, 0.0095, 0.25], ["Sb", "4c", 0, 0.6616, 0.25], ["Te", "4c", 0, 0.3356, 0.25]], "relaxed_in": "r²SCAN+rVV10", "starting_structure": "a calculated one from the Alexandria database"}, "values": {"sites": {"Sb1": {"Vzz_1e21_V_per_m2": 3.3, "asymmetry": 0.96, "Vzz_axis": "along b", "isotope": "121Sb", "quadrupole_coupling_size_MHz": 43.3, "highest_NQR_line_MHz": 11.5}, "Sb2": {"Vzz_1e21_V_per_m2": 11.0, "asymmetry": 0.2, "Vzz_axis": "along c (towards a neighbouring Te)", "isotope": "121Sb", "quadrupole_coupling_size_MHz": 145, "highest_NQR_line_MHz": 43.1}, "Te": {"Vzz_1e21_V_per_m2": 6.75, "asymmetry": 0.58}}}, "ground_state": {"method": "r²SCAN+rVV10", "program": "dft", "energy_above_hull_meV_per_atom": 84, "magnetic_order": "none"}, "notes_on_the_results": {"notes": ["At Sb1, a coarser mesh of k-points changes the gradient by 10%.", "By Löwdin's projections, Sb1's p orbital along the axis of Vzz holds 1.03 electrons, and the two across it 1.06 each on average; Sb2's p orbital along the axis of Vzz holds 0.98 electrons, and the two across it 1.06 each on average. These counts move charge from anions to cations, so they compare only between sites with like neighbours, and to about 0.03 electron. In our tests an imbalance of under 0.2 electron followed the gradient poorly.", "At Te, a coarser mesh of k-points may change the gradient by up to a quarter, or by 0.04 × 10²¹ V/m² where it is small.", "Where the asymmetry is near 1, Vzz's sign and axis say little.", "The remaining notes are on the crystal's structure and ground state.", "Another structure of this formula, one from the Materials Project in space group P-3m1, whose strongest bonds, judged by their lengths, form layers, lies 80 meV per atom below the crystal."]}, "run_times": {"this_property": ["r²SCAN+rVV10 single point with electric field gradients, 2 runs (6 atoms): 10 s (1,050 k-points) and 14 s (2,240 k-points) on 16 vCPUs (AMD EPYC).", "r²SCAN+rVV10 single point (6 atoms, 480 k-points): 24 s on 4 vCPUs (AMD EPYC).", "Together these used 8.0 vCPU-minutes."]}}